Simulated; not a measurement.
{"formula": "Rb3Hg2MnCl9", "space_group": "P-3m1", "property": "altermagnetism and spin splitting", "method": {"name": "r²SCAN+U+rVV10 (U = 1.7 eV on Mn)", "program": "dft", "known_error": "Its classing of a given order agreed with a second analysis for all 137 antiferromagnets in our tests, so it is as sure as the calculated order and structure."}, "notes": ["These values belong to the calculated collinear order, which may well not be the real one, and another order would have others.", "The values leave out spin–orbit coupling.", "The remaining notes are on the crystal's structure and ground state.", "A non-collinear magnetic order, of which none was calculated, may be lower.", "In our tests on five chlorides and bromides, the gap in r²SCAN with a U was up to 1.5 eV too narrow.", "r²SCAN+U+rVV10 can choose the wrong magnetic order, or give one to a crystal that really has none."], "values": {"is_altermagnet": false, "largest_spin_moment_within_a_sphere_μB": 4.43}, "structure": {"cell": {"a": 7.313, "c": 8.964}, "sites": [["Rb", "1a", 0, 0, 0], ["Rb", "2d", "1/3", "2/3", 0.3319], ["Hg", "2d", "1/3", "2/3", 0.8262], ["Mn", "1b", 0, 0, 0.5], ["Cl", "3e", 0.5, 0, 0], ["Cl", "6i", 0.1618, 0.8382, 0.6603]], "relaxed_in": "r²SCAN+U+rVV10 (U = 1.7 eV on Mn)", "starting_structure": "a calculated one from the Alexandria database"}, "ground_state": {"method": "r²SCAN+U+rVV10", "program": "dft", "energy_above_hull_meV_per_atom": 31, "magnetic_order": "antiferromagnetic"}, "notes_on_the_results": {"notes": ["In the calculated order, spins are opposed in 2/3 of the Mn–Mn pairs at 7.31 Å and in all at 8.96 Å. The real crystal's pattern can be another.", "It isn't an altermagnet, since a translation takes one spin's atoms to the other's, which makes the two spins' bands the same at every k-point. None of the orders that were searched is one."]}}